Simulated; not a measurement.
{"formula": "Ca4GeI4", "space_group": "C2/m", "property": "electric field gradients and quadrupole couplings", "method": {"name": "r²SCAN+rVV10", "program": "dft", "known_error": "In our tests on 74 crystals, 83 quadrupole couplings of various elements lay typically 10% from the measured ones, and within 25% four times in five, though small ones can be far off."}, "notes": ["The gradients are for atoms at rest. Vzz is the tensor's principal value of largest size. A coupling is the size of eQVzz/h, for the isotope's tabulated quadrupole moment Q (Stone, IAEA, INDC(NDS)-0833, 2021). A site's number counts its element's sites in the structure's order.", "Spin–orbit coupling is left out, which can move the gradients at and beside I. In our tests it moved some heavy elements' by next to nothing, and Bi's in Bi₂Se₃ by over half."], "caution": "Some of these results are doubtful; see the notes after them.", "values": {"sites": {"Ca1": {"Vzz_1e21_V_per_m2": -3.14, "asymmetry": 0.04, "isotope": "43Ca", "quadrupole_coupling_size_MHz": 3.1, "highest_NQR_line_MHz": 0.663}, "Ca2": {"Vzz_1e21_V_per_m2": 2.62, "asymmetry": 0.98, "isotope": "43Ca", "quadrupole_coupling_size_MHz": 2.59, "highest_NQR_line_MHz": 0.497}, "Ge": {"Vzz_1e21_V_per_m2": 1.72, "asymmetry": 0.72, "isotope": "73Ge", "quadrupole_coupling_size_MHz": 8.17, "highest_NQR_line_MHz": 1.3}, "I1": {"Vzz_1e21_V_per_m2": -9.85, "asymmetry": 0.04, "Vzz_axis": "at 88° to its shortest bond (to Ca)", "isotope": "127I", "quadrupole_coupling_size_MHz": 164, "highest_NQR_line_MHz": 49.1}, "I2": {"Vzz_1e21_V_per_m2": 6.85, "asymmetry": 0.24, "Vzz_axis": "towards a neighbouring Ca", "isotope": "127I", "quadrupole_coupling_size_MHz": 114, "highest_NQR_line_MHz": 33.8}}}, "structure": {"cell": {"a": 14.936, "b": 4.446, "c": 10.883, "beta": 120.13}, "sites": [["Ca", "4i", 0.18, 0, 0.2744], ["Ca", "4i", 0.4183, 0, 0.0866], ["Ge", "2a", 0, 0, 0], ["I", "4i", 0.1916, 0, 0.7949], ["I", "4i", 0.3919, 0, 0.5833]], "relaxed_in": "r²SCAN+rVV10", "starting_structure": "a guess, made by putting other elements into another crystal's structure, and relaxing or resizing it with learned potentials"}, "ground_state": {"method": "r²SCAN+rVV10", "program": "dft", "energy_above_hull_meV_per_atom": 0, "magnetic_order": "none"}, "notes_on_the_results": {"notes": ["By Löwdin's projections, I1's p orbital along the axis of Vzz holds 1.84 electrons, and the two across it 1.79 each on average; I2's p orbital along the axis of Vzz holds 1.78 electrons, and the two across it 1.83 each on average. These counts move charge from anions to cations, so they compare only between sites with like neighbours, and to about 0.03 electron. In our tests an imbalance of under 0.2 electron followed the gradient poorly.", "Where the asymmetry is near 1, Vzz's sign and axis say little.", "The remaining notes are on the crystal's structure and ground state.", "At its size, the gap in r²SCAN+rVV10 is typically 20 to 40% too narrow, by our tests, and can be under half the real one."]}, "run_times": {"this_property": ["r²SCAN+rVV10 single point with electric field gradients (9 atoms, 144 k-points): 15 s on 16 vCPUs (Intel Xeon).", "r²SCAN+rVV10 single point (9 atoms, 144 k-points): 10 s on 16 vCPUs (Intel Xeon).", "Together these used 6.7 vCPU-minutes."]}}